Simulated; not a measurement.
{"formula": "Mg5Pd6As", "space_group": "Cmmm", "property": "orbital make-up of the electronic states", "method": {"name": "r²SCAN, with Löwdin's projections of the states", "program": "our DFT code", "known_error": "In our tests on 61 crystals, our DFT code and VASP agreed within 0.05 eV on a centre and 1 point on a share nine times in ten, but another choice of orbitals often changes a share by 10 to 60% of itself, and typically moves a centre by 0.1 eV, or by 0.3 for an early metal's d and 0.7 for a metal's p."}, "notes": ["Our DFT code projects the states on free atoms' orbitals, made orthogonal by Löwdin's method, and our own script averages over energy, so counts and shares are approximate.", "A shell's centre is the mean energy of the middle 80% of its filled states, over all its element's atoms, and its marks are the means around their 10% and 90% points. Its count includes its share of the bonds, so a formally empty shell has one too.", "Energies are from the Fermi level, and states are counted down to −12 eV, or −17 for As 4s and As 4p. A shell may have gaps between its marks, so its centre is a mean and needn't be a level. Weight in a distant band can pull a mark far out, and the centre too.", "Densities of states are of both spins, and are converged to about 5%, except beside narrow peaks and in dips. Those at the Fermi level are averaged over about 0.1 eV, so beside a steep edge they take in its tail."], "caution": "Some of these results are doubtful; see the notes after them.", "structure": {"cell": {"a": 4.484, "b": 13.452, "c": 6.222}, "sites": [["Mg", "2a", 0, 0, 0], ["Mg", "4i", 0, 0.3308, 0], ["Mg", "4j", 0, 0.3312, 0.5], ["Pd", "4l", 0, 0.5, 0.2536], ["Pd", "8n", 0, 0.1634, 0.255], ["As", "2d", 0, 0, 0.5]], "relaxed_in": "r²SCAN", "starting_structure": "a calculated one from the Alexandria database"}, "values": {"filled_shells": {"Pd 4d": {"electrons_per_atom": 9.6, "centre_eV": -3.24, "lower_mark_eV": -4.6, "upper_mark_eV": -2.0}, "As 4s": {"electrons_per_atom": 1.7, "centre_eV": -11.47, "lower_mark_eV": -12.5, "upper_mark_eV": -2.8}, "As 4p": {"electrons_per_atom": 3.9, "centre_eV": -4.27, "lower_mark_eV": -6.4, "upper_mark_eV": -0.6}}, "states_at_the_fermi_level_per_eV_per_atom": 0.36, "mean_states_per_eV_per_atom_in_ranges_from_the_fermi_level": {"−1.5 to 0 eV": 0.33, "−0.3 to 0 eV": 0.4, "0 to 0.3 eV": 0.35, "0 to 1.5 eV": 0.28}, "shares_at_the_fermi_level_percent": {"Pd 4d": 32, "As 4p": 13, "As 4s": 3, "the rest": 53}, "states_at_the_fermi_level_per_eV_per_atom_of_its_element": {"Pd 4d": 0.23, "As 4s": 0.11, "As 4p": 0.55}}, "ground_state": {"method": "r²SCAN", "program": "our DFT code", "energy_above_hull_meV_per_atom": 36, "magnetic_order": "none"}, "notes_on_the_results": {"notes": ["Within 1.5 eV of the Fermi level the density of states, per eV and atom and averaged over about 0.1 eV, is highest (0.44) at −0.65 eV. Within 1.5 eV of the Fermi level it is lowest (0.18) at −1.05 eV.", "The rest of the states lies in shells that aren't named, such as most elements' outer s, or in no orbital, as between the atoms. At the Fermi level it is so large that the named shells are a poor description. Most metals' empty p shells aren't projected on, so their neighbours' counts and shares take in part of that weight."]}, "run_times": {"this_property": ["Our DFT code, r²SCAN single point with density of states (12 atoms, 384 k-points, 2,816-point k-mesh for the density of states): 46 s on 16 vCPUs (AMD EPYC)."]}}